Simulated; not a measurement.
{"formula": "Dy12C6I17", "space_group": "C2/c", "property": "Bader charges", "method": {"name": "r²SCAN+rVV10, with Bader's analysis of the density", "program": "our DFT code", "known_error": "In our tests on ten compounds of lanthanides with 4f in the core, our DFT code's charge on the lanthanide was 0.03 to 0.08 e higher than VASP's, and no other element's differed by more."}, "notes": ["Sites are numbered by element in the order of the structure's list, and are given only where an element's atoms differ by 0.05 e or more.", "A Bader charge is not an oxidation state: in a salt it's usually smaller, and in an alloy it also counts how the atoms share the space.", "Our own script averages the atoms' charges, and gives any maximum of the density on a bond between two like atoms of a non-metal or metalloid to those atoms.", "The values leave out spin–orbit coupling.", "The remaining notes are on the crystal's structure and ground state.", "Dy is calculated as trivalent, with its 4f electrons held in the core, so their moment and levels are left out. Its PAW file is pslibrary's, regenerated with an added f projector that was set by agreement with VASP.", "Dy is really divalent in salts such as its diiodide, but is held trivalent here. So this crystal may really lie above a mixture that holds Dy²⁺.", "The ground state leaves out spin–orbit coupling, which may narrow or close its gap.", "r²SCAN+rVV10 can choose the wrong magnetic order, or give one to a crystal that really has none."], "caution": "The crystal's structure or ground state is in some doubt; see the notes after the results.", "values": {"mean_charges_e": {"Dy": 1.71, "C": -1.46, "I": -0.69}, "charges_of_unlike_sites_e": {"Dy1": 1.7, "Dy2": 1.72, "Dy3": 1.74, "Dy4": 1.66, "Dy5": 1.74, "Dy6": 1.69, "I1": -0.71, "I2": -0.72, "I3": -0.71, "I4": -0.67, "I5": -0.67, "I6": -0.7, "I7": -0.7, "I8": -0.67, "I9": -0.66}, "mean_basin_volumes_Å3": {"Dy": 17.0, "C": 15.2, "I": 45.1}}, "structure": {"cell": {"a": 19.143, "b": 12.066, "c": 18.433, "beta": 90.41}, "sites": [["Dy", "8f", 0.0023, 0.2963, 0.4768], ["Dy", "8f", 0.0407, 0.4911, 0.874], ["Dy", "8f", 0.047, 0.0279, 0.3466], ["Dy", "8f", 0.0729, 0.2658, 0.2123], ["Dy", "8f", 0.143, 0.4982, 0.5499], ["Dy", "8f", 0.1587, 0.2627, 0.3824], ["C", "8f", 0.0348, 0.4988, 0.5121], ["C", "8f", 0.0423, 0.3273, 0.3494], ["C", "8f", 0.0425, 0.2098, 0.3465], ["I", "4a", 0, 0, 0], ["I", "8f", 0.048, 0.2383, 0.8607], ["I", "8f", 0.1028, 0.4709, 0.7082], ["I", "8f", 0.1054, 0.0033, 0.1963], ["I", "8f", 0.1495, 0.2504, 0.0591], ["I", "8f", 0.1508, 0.2433, 0.5489], ["I", "8f", 0.1969, 0.0131, 0.3985], ["I", "8f", 0.2025, 0.4902, 0.8987], ["I", "8f", 0.2363, 0.2652, 0.2469]], "relaxed_in": "r²SCAN+rVV10", "starting_structure": "a calculated one from the Materials Project"}, "ground_state": {"method": "r²SCAN+rVV10", "program": "our DFT code", "energy_above_hull_meV_per_atom": 0, "magnetic_order_without_4f_moments": "ferromagnetic", "kind_of_order_is_decided_in_this_method": false}, "notes_on_the_results": {"notes": ["The remaining notes are on the crystal's structure and ground state.", "The magnetic order is undecided, since a rougher run with opposed spins, which are slight within the atomic spheres, ended near or below parallel spins and wasn't followed up.", "In r²SCAN+rVV10, a gap as narrow as this crystal's is often half the real one, or less."]}, "run_times": {"this_property": ["Our DFT code, r²SCAN+rVV10 single point with Bader charges (70 atoms, 18 k-points, spin-polarised): 15 min on 16 vCPUs (Intel Xeon)."]}}